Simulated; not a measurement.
{"film": "amorphous InGaZnO₄ (cooled at 3 K/ps)", "defect": "one added H", "method": "Plane-wave PAW DFT in VASP 6.6.1, with the potentials In_d, Ga_d_GW, Zn, O and H, at 450 eV, in a periodic amorphous cell of about 72 metal atoms, made self-consistent at the one k-point (¼, ¼, ¼). Each run begins with a rough one in PBEsol, which in a charged cell gives a BRMIX warning, as it starts from neutral atoms. Every run is a single point at a structure that r²SCAN relaxed in our DFT code, in a cell that a learned potential had quenched. A defect's structure is a minimum from a search about one site. It needn't be the lowest there, nor its charge the stable one. The cell has one defect for about 100 O, and a uniform background cancels any charge. Its O are matched to the perfect film's by the least movement, which also names any vacant site, and a distance from the defect is from the nearest of that site and its H. r²SCAN and LAK are meta-GGAs, and HSE06 is a screened hybrid. A quadrupole coupling, as NMR sees it, is C_Q = eQV_zz/h, where V_zz is the largest principal value in size of the electric field gradient at the nucleus, with the atoms at rest and no spin. η is that tensor's asymmetry, from 0 to 1, and near 1 the sign of C_Q means little. Q is 2.85783 for ²H, −25.58 for ¹⁷O, 772 for ¹¹⁵In, 107 for ⁷¹Ga and 122 for ⁶⁷Zn, in mb (Pyykkö, Mol. Phys. 116, 1328, 2018), the last good to 8%. The cores are frozen, so their polarisation is left out. The atoms described are any H, any hydroxyl's O, the nearest metal to any H on metal and, where electrons are trapped, the nearby metal or pair of metals whose spheres gain most s electrons in r²SCAN. Beside an H, those must also match the metals that hold the electrons in our DFT code. If that leaves no O or no metal, the most changed one is added, which is that within 4 Å whose 1s level the defect moves most, up or down. In, Ga and Zn count as bonded to O within 2.65, 2.35 and 2.5 Å, and to H within 2.45, 2.2 and 2.25, and H to O within 1.3.", "film's_making": "The film is modelled by 8 cubic, periodic and stoichiometric cells of 168 atoms, with no surface and no hydrogen of their own. A learned potential cooled each from a melt, at 3 K/ps from 1,900 to 700 K, at no pressure. r²SCAN relaxed the cells to zero pressure, though a cube keeps a shear stress of about 1 GPa, and aged them: it put a vacancy (neutral, and +2) or a proton at each O, or a hydride beside each metal atom, relaxed, undid that and relaxed again, and kept any form that was over 0.04 eV lower with no O–O or metal–metal bond. A wider search can still find lower ones. A sputtered or ALD film isn't made so, and its structure may differ.", "known_errors": "Against PySCF's r²SCAN with all electrons in 11 small molecules, the gradients at In, Ga and Zn were on average 10 to 12% too small with the usual potentials, and 2 to 4% with semicore ones, which free the next s and p shells. With either they were about 4% too small at O, and 3% too large at H. In four cells of amorphous InGaZnO₄, semicore potentials raised In's by 10%, Ga's by 9% and Zn's by 4%. No value here is corrected for that. In five defects' cells with the usual potentials, a cutoff of 600 eV or four k-points moved an element's in r²SCAN by under 1% on average. No larger cell was tried, and no second code has repeated a film.", "lab_check": "Against seven measured couplings of Zn, Ga and O in crystalline oxides and hydroxides, r²SCAN's median miss was 20%, which misses our bar of 15%, LAK's 20% and HSE06's 18%. r²SCAN's were 20 to 26% too small at three Ga, 43% at the one Zn, and up to 17% too large at three O. With semicore potentials, which we tried afterwards, its median miss was 18%. We found none at In or H, or in a film.", "series": "Quadrupole couplings: added H atoms in amorphous InGaZnO₄ (cooled at 3 K/ps)", "cell": {"name": "cell 8, site 93", "atoms_with_no_defect": "In24 Ga24 Zn24 O96", "side_Å": 12.8, "film's_density_g/cm³": 5.88}, "charge": "+1", "hydrogen_is": "a hydroxyl", "atoms_within_4_Å_of_the_defect_or_described_below,_by_their_numbers_in_this_cell,_xyz_in_Å": "H 168: 0.00 0.00 0.00; O 123: -0.51 0.76 -0.35; O 160: 0.93 -1.31 1.19; Zn 62: -2.21 -0.15 -0.93; O 83: 1.47 -0.39 -2.07; In 5: 1.10 1.73 -1.67; In 15: -0.72 2.19 1.42; Zn 63: -0.23 -0.91 2.76; Zn 58: 0.60 -2.93 0.04; O 93: 1.01 2.87 0.25; Ga 38: 2.72 -0.85 1.22; O 97: -2.72 -1.44 0.42; O 87: -1.29 0.78 2.79; O 102: -1.92 -1.23 -2.54; O 159: 0.12 -2.90 -1.90; O 140: 1.24 1.75 2.80; O 162: 3.31 0.87 0.85; Ga 41: 2.32 2.25 1.47; In 21: 0.16 -1.43 -3.49; Zn 65: -1.85 -3.05 -1.51; Ga 35: 3.15 -1.18 -1.93; O 74: -1.18 -3.74 0.34; O 104: -3.86 0.95 -0.38", "nuclei": [{"nucleus": "²H of atom 168", "is": "a hydroxyl's H", "neighbours_(and_how_many_O_each_metal_has)": "nearest O at 0.987 and 2.00 Å; its O has Zn at 2.01 Å (4 O), In at 2.28 Å (6 O), In at 2.30 Å (5 O)", "C_Q_MHz": {"r²SCAN": 0.235, "LAK": 0.234, "HSE06": 0.236}, "η": {"r²SCAN": 0.04, "LAK": 0.04, "HSE06": 0.04}}, {"nucleus": "¹⁷O of atom 123", "is": "a hydroxyl's O", "neighbours_(and_how_many_O_each_metal_has)": "Zn at 2.01 Å (4 O), In at 2.28 Å (6 O), In at 2.30 Å (5 O); H at 0.987 Å", "from_the_defect_Å": 0.99, "in_the_perfect_film": "Zn at 1.88 Å (4 O), In at 2.09 Å (5 O), In at 2.09 Å (6 O)", "moved_from_there_Å": 0.64, "in_the_perfect_film_in_r²SCAN": {"C_Q_MHz": 5.16, "η": 0.52}, "C_Q_MHz": {"r²SCAN": -5.0, "LAK": -5.37, "HSE06": -4.98}, "η": {"r²SCAN": 0.29, "LAK": 0.25, "HSE06": 0.3}}, {"nucleus": "¹¹⁵In of atom 5", "is": "the most changed metal within 4 Å", "neighbours": "O at 2.08, 2.15, 2.19, 2.24 and 2.30 Å; nearest metal Zn at 3.08 Å", "from_the_defect_Å": 2.65, "in_the_perfect_film": "O at 2.09, 2.11, 2.19, 2.21, 2.38 and 2.63 Å; nearest metal Zn at 3.12 Å", "moved_from_there_Å": 0.11, "in_the_perfect_film_in_r²SCAN": {"C_Q_MHz": -244, "η": 0.76}, "C_Q_MHz": {"r²SCAN": 201, "LAK": 197, "HSE06": 212}, "η": {"r²SCAN": 0.81, "LAK": 0.83, "HSE06": 0.81}}], "other_atoms_within_4_Å": {"columns": "the atom (and its neighbours), its distance from the defect in Å, C_Q in MHz in the perfect film in r²SCAN, the same here in r²SCAN, LAK and HSE06, and η here in r²SCAN", "rows": ["O 160 (GaZn2) 2.00 5.70 4.44 4.10 4.61 0.38", "Zn 62 (4 O) 2.41 30.9 14.8 14.9 14.9 0.71", "O 83 (In2Ga) 2.57 5.71 5.73 5.47 5.91 0.15", "In 15 (6 O, was 5 O) 2.70 151 -130 -130 -138 0.92", "Zn 63 (4 O) 2.91 -15.7 11.3 11.5 -11.8 0.98", "Zn 58 (4 O) 2.99 -12.4 -8.2 -8.4 -8.7 0.81", "O 93 (In2GaZn) 3.05 -1.67 1.85 1.81 1.84 0.23", "Ga 38 (4 O) 3.10 -15.5 12.9 12.9 13.4 0.87", "O 97 (InGaZn) 3.11 4.06 4.09 3.78 4.32 0.82", "O 87 (InGaZn, was In2GaZn) 3.17 3.89 5.26 4.92 5.47 0.28", "O 102 (In2Zn2) 3.41 1.69 1.90 1.65 2.10 0.58", "O 159 (InZn3) 3.48 -1.77 -1.69 -1.58 -1.79 0.18", "O 140 (In2Ga, was InGa) 3.53 -4.27 -4.45 -4.15 -4.71 0.42", "O 162 (InGa2) 3.53 4.45 4.32 4.03 4.51 0.32", "Ga 41 (4 O) 3.55 16.2 -17.1 -17.0 -17.9 0.43", "In 21 (6 O) 3.77 -130 -139 -138 -146 0.31", "Zn 65 (4 O) 3.88 34.3 34.7 35.5 34.9 0.49", "Ga 35 (4 O) 3.88 9.7 10.1 10.0 10.5 0.57", "O 74 (GaZn3) 3.93 1.92 1.83 1.70 1.97 0.65", "O 104 (InGaZn2) 4.00 -2.64 -2.92 -2.76 -2.99 0.47"]}, "run_times": ["r²SCAN ground state, with core levels and field gradients, in VASP, 2 runs (168 to 169 atoms): 564 to 799 s each on 16 vCPUs (AMD EPYC, Intel Xeon).", "LAK ground state, with core levels and field gradients, in VASP (169 atoms): 770 s on 16 vCPUs (AMD EPYC).", "HSE06 ground state, with core levels and field gradients, in VASP (169 atoms): 4,197 s on 16 vCPUs (AMD EPYC)."]}